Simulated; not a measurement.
{"formula": "Hf3PdCu2Al3", "space_group": "P-62m", "property": "relaxed structure and formation energy", "method": {"name": "r²SCAN", "program": "dft", "known_error": "On alloys and other crystals with few anions or none in our tests, it missed measured formation enthalpies by 0.05 eV per atom and volumes by 1.5% on average. Its competing phases and elements may have used any of our builds. Put on one zero, their energies agreed within 0.13 meV per atom in nine of ten, but about one magnetic run in fifty ended in another state."}, "notes": ["A learned potential took the relaxation's first steps, and DFT finished it. No distortion of lower symmetry was looked for, except any that an order of spins or orbitals brings, so the crystal may be unstable against one.", "The values with spin–orbit coupling rest on a further run, with no atom moved. All the others leave it out.", "The hull is built from a list of measured and predicted phases of these elements, in the same method. Most of those were relaxed by a learned potential and then loosely by DFT, which in a few left the potential's cell as it was.", "In our tests the cohesive energies of 22 transition metals missed by 0.4 eV per atom on average, and a compound carries its elements' errors in proportion.", "The states at the Fermi level are averaged over about 0.1 eV.", "The formation energy is relative to hcp Hf, fcc Pd (ferromagnetic in r²SCAN, unlike the real metal; the moments lower that metal by about 10 meV per Pd atom), fcc Cu and fcc Al.", "Our list of phases has no other structure of this formula, so none was compared."], "values": {"formation_energy_eV_per_atom": -0.579, "energy_above_hull_meV_per_atom": 0, "cohesive_energy_eV_per_atom": 5.22, "band_gap_eV": 0.0, "states_at_fermi_level_per_eV_per_atom": 0.36, "unenhanced_sommerfeld_coefficient_mJ_per_K2_per_mol_of_atoms": 0.86, "density_g_per_cm3": 9.52, "volume_Å3_per_atom": 16.47, "magnetic_order": "none", "formation_energy_with_spin_orbit_eV_per_atom": -0.578, "band_gap_with_spin_orbit_eV": 0.0, "states_at_fermi_level_with_spin_orbit_per_eV_per_atom": 0.36, "dimensions_of_bonding": 3, "is_polar": false, "nearest_neighbours_Å": {"Cu–Al": 2.49, "Pd–Al": 2.59, "Hf–Pd": 2.76}, "neighbours": {"Hf": "1 Pd at 2.76 Å, 4 Cu at 2.80 Å, 6 Al (2 at 2.93 and 4 at 3.14 Å) and 4 Hf at 3.36 Å", "Pd": "6 Al at 2.59 Å and 3 Hf at 2.76 Å", "Cu": "3 Al at 2.49 Å and 6 Hf at 2.80 Å", "Al": "2 Cu at 2.49 Å, 2 Pd at 2.59 Å, 2 Al at 2.82 Å and 6 Hf (2 at 2.93 and 4 at 3.14 Å)"}, "shortest_distances_of_other_pairs_Å": {"Cu–Cu": 3.76}, "lowest_mixture_of_other_formulas": [{"formula": "HfCuAl", "space_group": "P-62m", "share_of_atoms": 0.667, "formation_energy_eV_per_atom": -0.441, "structure_is_from": "Alexandria"}, {"formula": "HfPdAl", "space_group": "P-62c", "share_of_atoms": 0.333, "formation_energy_eV_per_atom": -0.77, "structure_is_by_analogy": true}], "energy_above_that_mixture_meV_per_atom": -28}, "structure": {"cell": {"a": 6.51, "c": 4.038}, "sites": [["Hf", "3f", 0.4247, 0, 0], ["Pd", "1a", 0, 0, 0], ["Cu", "2d", "1/3", "2/3", 0.5], ["Al", "3g", 0.7501, 0, 0.5]], "relaxed_in": "r²SCAN", "before_relaxation": {"source": "a calculated one from the Open Quantum Materials Database", "space_group": "P-62m", "cell": {"a": 6.537, "c": 4.046}, "sites": [["Hf", "3f", 0.4243, 0, 0], ["Pd", "1a", 0, 0, 0], ["Cu", "2d", "1/3", "2/3", 0.5], ["Al", "3g", 0.7496, 0, 0.5]]}}, "notes_on_the_results": {"notes": ["The relaxed crystal is itself among the listed phases, one from our own calculations.", "No lower state came from starting with parallel spins."]}, "run_times": {"relaxation_and_ground_state": ["The learned potential PET-MAD, first guess at the structure, which DFT may not use (9 atoms): 16 s on 4 vCPUs (AMD EPYC).", "r²SCAN single point, 5 runs (9 atoms): from 12 s (324 k-points, light settings) to 21 s (768 k-points) on 4 vCPUs (AMD EPYC), summing to 82 s.", "r²SCAN relaxation (9 atoms, 360 k-points, 5 steps): 22 s on 4 vCPUs (AMD EPYC).", "r²SCAN single point with band energies (9 atoms, 360 k-points, bands at 134 k-points): 24 s on 4 vCPUs (AMD EPYC).", "r²SCAN single point with density of states (9 atoms, 175 k-points, 1,400-point k-mesh for the density of states): 18 s on 4 vCPUs (AMD EPYC).", "r²SCAN+SOC single point with density of states (9 atoms, 175 k-points, 1,400-point k-mesh for the density of states): 25 s on 16 vCPUs (AMD EPYC).", "Together these used 17 vCPU-minutes."]}}